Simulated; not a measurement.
{"formula": "CsNdP4O12", "space_group": "P2_1", "property": "electronic permittivity and Born charges", "method": {"name": "HSE06 perturbation theory, with the ions held, on the structure from r²SCAN", "program": "our DFT code", "known_error": "In our tests of HSE06 on 19 crystals without moments, the electronic permittivity was typically 2% from the measured one, and at worst 35% too low, but no tested crystal had 4f in the core."}, "notes": ["The indices and the reflectance, at normal incidence, hold well below the gap and above the vibrations, and the polarisability is by Clausius and Mossotti's relation. A single permittivity is a mean over directions, and the single index and the reflectance follow from the mean electronic permittivity. The principal indices are listed lowest first, and the birefringence is their spread.", "Tensors have x along a and y in the plane of a and b, and a Born tensor is that of the atom at its site's listed position, with a row for each direction of the field. An element's sites are numbered in the structure's order.", "The structure's stability wasn't tested in HSE06.", "The remaining notes are on the crystal's structure and ground state.", "A real form can lie above another if it is made at high pressure or temperature. DFT can also misrank two forms, as r²SCAN puts rutile above anatase, and hcp Co above bcc.", "Nd is calculated as trivalent, with its 4f electrons held in the core, so their moment and levels are left out. Its PAW file is pslibrary's, regenerated with an added f projector that was set by agreement with VASP.", "The gap in r²SCAN is usually too narrow, but the 4f levels that are left out, above all Pr's and Tb's, can really lie inside a wide gap, and make the real one narrower still."], "values": {"electronic_permittivity": 2.38, "refractive_index": 1.54, "principal_refractive_indices": [1.54, 1.542, 1.546], "birefringence": 0.006, "reflectance_below_the_gap": 0.046, "electronic_polarisability_Å3_per_formula_unit": 21.7, "electronic_permittivity_tensor": [[2.39, 0, 0], [0, 2.37, 0], [0, 0, 2.38]], "born_charges_e": [{"site": "Cs", "mean": 1.33, "tensor": [[1.29, 0.06, -0.1], [0.05, 1.3, -0.03], [-0.1, -0.04, 1.39]]}, {"site": "Nd", "mean": 4.19, "tensor": [[4.33, -0.17, 0.14], [-0.24, 4.13, -0.04], [0.15, 0.06, 4.11]]}, {"site": "P1", "mean": 3.65, "tensor": [[3.76, 0.15, 0.25], [0.51, 3.64, -0.15], [-0.08, -0.19, 3.53]]}, {"site": "P2", "mean": 3.39, "tensor": [[3.7, -0.25, -0.43], [-0.11, 3.11, 0.32], [-0.04, -0.04, 3.36]]}, {"site": "P3", "mean": 3.59, "tensor": [[3.21, -0.09, 0.04], [-0.18, 3.54, 0.31], [-0.18, 0.09, 4.03]]}, {"site": "P4", "mean": 3.58, "tensor": [[3.44, 0.25, -0.04], [0.26, 3.86, 0.46], [0.13, 0.55, 3.44]]}, {"site": "O1", "mean": -1.59, "tensor": [[-2.52, -0.27, 0.02], [-0.37, -1.06, 0.01], [-0.08, -0.03, -1.19]]}, {"site": "O2", "mean": -1.61, "tensor": [[-2.22, -0.51, -0.55], [-0.3, -1.2, -0.29], [-0.38, -0.27, -1.41]]}, {"site": "O3", "mean": -1.67, "tensor": [[-1.23, 0.18, 0.02], [0.23, -2.42, 0.67], [-0.05, 0.71, -1.36]]}, {"site": "O4", "mean": -1.72, "tensor": [[-1.93, 0.83, 0.54], [0.82, -1.77, -0.77], [0.51, -0.72, -1.47]]}, {"site": "O5", "mean": -1.66, "tensor": [[-1.27, 0.06, 0.62], [0.04, -1.02, 0.25], [0.56, 0.4, -2.68]]}, {"site": "O6", "mean": -1.82, "tensor": [[-2.04, -1.27, -0.38], [-1.3, -2.3, -0.44], [-0.46, -0.54, -1.12]]}, {"site": "O7", "mean": -1.52, "tensor": [[-2.02, -0.25, -0.1], [-0.35, -1.52, -0.05], [-0.07, 0.05, -1.03]]}, {"site": "O8", "mean": -1.54, "tensor": [[-1.19, 0.4, -0.05], [0.45, -2.32, -0.14], [-0.07, -0.13, -1.1]]}, {"site": "O9", "mean": -1.68, "tensor": [[-0.99, -0.04, -0.07], [-0.08, -1.52, -0.83], [-0.18, -0.93, -2.53]]}, {"site": "O10", "mean": -1.55, "tensor": [[-1.56, 0.57, -0.14], [0.54, -1.63, 0.41], [-0.03, 0.29, -1.47]]}, {"site": "O11", "mean": -1.62, "tensor": [[-1.79, -0.33, 0.73], [-0.31, -1.28, 0.42], [0.72, 0.43, -1.81]]}, {"site": "O12", "mean": -1.74, "tensor": [[-0.97, 0.02, -0.49], [0, -1.56, 0.77], [-0.37, 0.63, -2.69]]}]}, "structure": {"cell": {"a": 7.165, "b": 9.234, "c": 8.832, "beta": 99.6}, "sites": [["Cs", "2a", 0.1704, 0.0002, 0.1759], ["Nd", "2a", 0.2989, 0.1646, 0.6973], ["P", "2a", 0.1453, 0.5369, 0.5427], ["P", "2a", 0.1927, 0.5919, 0.2267], ["P", "2a", 0.4164, 0.3915, 0.0699], ["P", "2a", 0.4405, 0.773, 0.6256], ["O", "2a", 0.0091, 0.1369, 0.8164], ["O", "2a", 0.0405, 0.1116, 0.4918], ["O", "2a", 0.1579, 0.4004, 0.632], ["O", "2a", 0.225, 0.4653, 0.1099], ["O", "2a", 0.2247, 0.5054, 0.3867], ["O", "2a", 0.2919, 0.6467, 0.6386], ["O", "2a", 0.3455, 0.702, 0.2335], ["O", "2a", 0.3466, 0.9157, 0.5937], ["O", "2a", 0.36, 0.3194, 0.9204], ["O", "2a", 0.4244, 0.9972, 0.9087], ["O", "2a", 0.4216, 0.2198, 0.4696], ["O", "2a", 0.4532, 0.2671, 0.198]], "relaxed_in": "r²SCAN", "starting_structure": "a calculated one from the Materials Project"}, "ground_state": {"method": "r²SCAN", "program": "our DFT code", "energy_above_hull_meV_per_atom": 7, "magnetic_order_without_4f_moments": "none"}, "notes_on_the_results": {"notes": ["The remaining notes are on the crystal's structure and ground state.", "The crystal lies 7 meV per atom above another structure of this formula, a measured one (COD 1541197) in space group P2_1/c."]}, "run_times": {"this_property": ["Our DFT code, HSE06 single point (36 atoms, 6 k-points): 2.2 min on 16 vCPUs (Intel Xeon).", "Our DFT code, HSE06 DFPT permittivity and Born charges with their ground state (36 atoms, 6 k-points): 9.6 min on 16 vCPUs (Intel Xeon).", "Together these used 3.2 vCPU-hours."]}}